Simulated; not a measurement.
{"formula": "FeAu2CrS4", "space_group": "P-3m1", "property": "altermagnetism and spin splitting", "method": {"name": "r²SCAN", "program": "dft", "known_error": "Its classing of a given order agreed with a second analysis for all 137 antiferromagnets in our tests, so it is as sure as the calculated order and structure."}, "notes": ["These values belong to the calculated collinear order, which may well not be the real one, and another order would have others.", "The values leave out spin–orbit coupling.", "The remaining notes are on the crystal's structure and ground state.", "r²SCAN's large moments can open a gap in a chalcogenide or pnictide of Fe, Co or Ni that is really a metal, as FeSe is, though a real gap may also be over twice as wide.", "r²SCAN can choose the wrong magnetic order, or give one to a crystal that really has none."], "caution": "The crystal's structure or ground state is in some doubt; see the notes after the results.", "values": {"is_altermagnet": false, "largest_spin_moment_within_a_sphere_μB": 2.62}, "structure": {"cell": {"a": 3.422, "c": 14.234}, "sites": [["Fe", "1a", 0, 0, 0], ["Au", "2d", "1/3", "2/3", 0.245], ["Cr", "1b", 0, 0, 0.5], ["S", "2d", "1/3", "2/3", 0.0835], ["S", "2d", "1/3", "2/3", 0.4075]], "relaxed_in": "r²SCAN", "starting_structure": "a calculated one from the Open Quantum Materials Database"}, "ground_state": {"method": "r²SCAN", "program": "dft", "energy_above_hull_meV_per_atom": 35, "magnetic_order": "antiferromagnetic"}, "notes_on_the_results": {"notes": ["In the calculated order, spins are opposed in 2/3 of the Cr–Cr pairs at 3.42 Å and in 2/3 of the Fe–Fe pairs at 3.42 Å. The real crystal's pattern can be another.", "It isn't an altermagnet, since a translation takes one spin's atoms to the other's, which makes the two spins' bands the same at every k-point. None of the orders that were searched is one.", "The remaining notes are on the crystal's structure and ground state.", "In its magnetic order, a distortion strains the crystal by up to 0.3% and shifts atoms by up to 0.02 Å, which is averaged out in the structure that is given."]}}